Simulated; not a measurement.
{"formula": "ScZr2Ni3", "space_group": "P4/mmm", "property": "electric field gradients and quadrupole couplings", "method": {"name": "r²SCAN", "program": "our DFT code", "known_error": "In our tests on 74 crystals, 83 quadrupole couplings of various elements lay typically 10% from the measured ones, and within 25% four times in five, though small ones can be far off."}, "notes": ["The gradients are for atoms at rest. Vzz is the tensor's principal value of largest size. A coupling is the size of eQVzz/h, for the isotope's tabulated quadrupole moment Q (Stone, IAEA, INDC(NDS)-0833, 2021). A site's number counts its element's sites in the structure's order."], "caution": "Some of these results are doubtful; see the notes after them.", "values": {"sites": {"Sc": {"Vzz_1e21_V_per_m2": -0.61, "asymmetry": 0.0, "Vzz_axis": "along c", "isotope": "45Sc", "quadrupole_coupling_size_MHz": 3.23, "highest_NQR_line_MHz": 0.692}, "Zr": {"Vzz_1e21_V_per_m2": 0.31, "asymmetry": 0.0, "isotope": "91Zr", "quadrupole_coupling_size_MHz": 1.31, "highest_NQR_line_MHz": 0.393}, "Ni1": {"Vzz_1e21_V_per_m2": -0.8, "asymmetry": 0.0, "isotope": "61Ni", "quadrupole_coupling_size_MHz": 3.14, "highest_NQR_line_MHz": 1.57}, "Ni2": {"Vzz_1e21_V_per_m2": null}}}, "structure": {"cell": {"a": 3.182, "c": 9.574}, "sites": [["Sc", "1a", 0, 0, 0], ["Zr", "2g", 0, 0, 0.3314], ["Ni", "1d", 0.5, 0.5, 0.5], ["Ni", "2h", 0.5, 0.5, 0.1726]], "relaxed_in": "r²SCAN", "starting_structure": "a guess, made by putting other elements into a known structure and scaling its cell"}, "ground_state": {"method": "r²SCAN", "program": "our DFT code", "energy_above_hull_meV_per_atom": 93, "magnetic_order": "none"}, "notes_on_the_results": {"notes": ["In 10²¹ V/m², Vzz comes out as +0.06 (asymmetry 0.00) at Ni2. That isn't given as a value, since it changes much with the k-points.", "The gradient at Ni1 is less sure than the known error says. In our repeats of gradients over 0.3 × 10²¹ V/m² that passed our other checks, our DFT code's and VASP's sizes differed by over a quarter at 17 of 48 sites of Ni and 12 of 44 of Ir, against 4% of all others.", "At Zr and Ni1, a coarser mesh of k-points may change the gradient by up to a quarter, or by 0.04 × 10²¹ V/m² where it is small."]}, "run_times": {"this_property": ["Our DFT code, r²SCAN single point with electric field gradients (6 atoms, 3,888 k-points): 15 s on 16 vCPUs (AMD EPYC).", "Our DFT code, r²SCAN single point with electric field gradients (6 atoms, 1,960 k-points): 23 s on 4 vCPUs (AMD EPYC).", "Together these used 5.5 vCPU-minutes."]}}